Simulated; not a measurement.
{"material": "amorphous SiO₂/largely crystalline HfO₂ with an oxide layer of 75% Ge and 25% Ti", "family": "dipole layers between amorphous silica and largely crystalline hafnia", "design": {"dopant": "Ge", "codopant": "Ti", "share": 25}, "added_cations_1e14_per_cm2": {"Ge": 5.44, "Ti": 1.81}, "method": "Learned potentials made this structure. NEP89 quenched the two films, and PET-MAD relaxed them, and then, with every mass set to 25 u, melted the middle of the stack at 5000 K, held it at 3200 K for 4.5 ps, cooled it to 1400 K in 9 ps and then to 100 K, and relaxed it. r²SCAN at 500 eV (PAW, Γ point, dipole correction) then relaxed it for up to 12 steps, towards 0.12 eV/Å. Atoms tagged 0 stayed where the potentials put them, and those tagged 2 moved as one body. The undoped stacks' and crystalline oxides' values were calculated beforehand in the DFT code, with the same PAW files. A threshold shift is the vacuum step of a blank, which is the same stack with a layer of HfO₂, less this stack's.", "check_against_measurements": "This method missed its check: for six elements, differences between mean shifts were 0.32 V off, where 0.25 was allowed and predicting no change gives 0.44. That supports a large change's direction, and not its size. The other quantities are unchecked. No measured shift was compared for Ge. Measured with Ti alone, in other stacks: about +0.25 V for 1 nm of its oxide (Maeng et al., Applied Physics Letters 96, 082905, 2010).", "limits": "There is no silicon channel, gate metal or fixed charge, and the layer was put at the interface by hand. The potentials have no explicit long-range electrostatics. PET-MAD's energies favour large dipoles more than r²SCAN's do, so it probably exaggerates differences between layers. The slab's free faces can set its gap. The melt's height is fixed by an assumed volume for each oxide, which the added thickness mostly repeats.", "note": "This is one small glass. Its step scatters from glass to glass by 0.6 to 1.2 V, depending on the layer, so only the mean of many is a prediction. A state's shares are as the DFT code divides it among the atoms, and another division would give other shares.", "zero_of_the_shifts": "The blank only adds HfO₂ to HfO₂, which should shift nothing, yet its vacuum step lies 0.26 ± 0.05 V from that of the stack with no layer, for an unknown cause. So the zero of these shifts is unsure by about that much, and those from the blank were mostly more negative than the measured ones. This layer's mean shift is negative from the blank and positive from the stack with no layer, so the calculation doesn't show which way it moves a threshold.", "threshold_shift_of_all_cells_V": {"mean": -0.03, "standard_error": 0.064, "cells": 124, "mean_from_the_stack_with_no_layer": 0.237}, "r2SCAN": {"vacuum_step_hafnia_less_silica_eV": -1.909, "slab_gap_eV": 3.307, "highest_filled_state_shares": {"O": 0.94, "Si": 0.0, "Hf": 0.05, "Ge": 0.0, "Ti": 0.0}, "lowest_empty_state_shares": {"O": 0.19, "Si": 0.0, "Hf": 0.02, "Ge": 0.0, "Ti": 0.77}, "threshold_shift_V": 0.265, "largest_force_left_eV_per_angstrom": 0.108, "dopants": {"Ge": {"effective_coordination_number": 4.06, "oxygen_bond_angstrom": 1.758, "share_of_its_oxygens_on_Si": 0.45, "share_of_its_oxygens_on_Hf": 0.45}, "Ti": {"effective_coordination_number": 4.72, "oxygen_bond_angstrom": 1.911, "share_of_its_oxygens_on_Si": 0.18, "share_of_its_oxygens_on_Hf": 0.91}}, "Si_O_Si_bridges": 41, "oxygens_on_one_Si": 14, "O_O_bonds": 0}, "structure_from_the_learned_potentials": {"cell_angstrom": [10.5, 10.5, 29.0], "elements": "O O O O O O Si Si Si O O O Si O Si Si Si Si O O O O O Si O O O Si O O Si O O O Si O O O Si O O Si O O O O O Si Si O Si O O O O O Si O O Si O Si O Si Si Si O O Si O O O O Hf Hf O Hf Hf O O Hf O O O Hf O O O O O O O Hf O Hf O O O O O Hf Hf O O O Hf Hf Hf O Hf O Hf O O O Hf O Hf O O O O O Hf O O O O O Hf O O Hf O Hf O O O Hf O O Hf Hf O O Ge O O O O O O O Ti O O Ge O Ge O O Ge O O O Ti Ge Ge", "tags": "110011000000110100011000011101011011011011000001000010111000010101010111122221121222212121222121212221222112111121121212212111122212111111112212111111111111111111111111", "positions_angstrom": [[0.647, 5.225, 11.208], [3.231, 5.34, 10.51], [2.245, 6.961, 5.918], [9.739, 0.756, 5.131], [0.963, 10.045, 9.526], [5.776, 10.121, 10.575], [4.377, 3.445, 6.699], [8.325, 4.834, 6.48], [2.793, 5.748, 6.846], [3.972, 4.904, 6.067], [1.731, 2.239, 8.77], [9.006, 8.667, 5.459], [2.033, 0.525, 12.677], [2.566, 9.572, 12.202], [6.05, 4.673, 8.708], [6.041, 9.317, 11.969], [5.438, 9.182, 6.536], [8.047, 7.608, 6.256], [8.058, 1.578, 6.902], [3.992, 3.791, 14.788], [3.656, 7.93, 10.247], [2.16, 9.079, 7.669], [0.265, 2.458, 6.708], [9.608, 6.411, 8.491], [4.755, 3.789, 8.26], [6.759, 3.992, 9.986], [2.374, 7.022, 12.283], [9.806, 10.297, 14.107], [3.973, 8.956, 5.86], [6.24, 4.564, 12.693], [6.451, 1.424, 6.78], [6.915, 2.18, 11.779], [2.405, 4.506, 12.924], [10.213, 9.863, 7.339], [9.57, 5.469, 11.405], [8.71, 4.119, 11.641], [1.187, 9.284, 5.261], [5.532, 6.092, 9.344], [6.553, 2.616, 15.868], [9.506, 5.06, 7.592], [9.166, 6.175, 10.006], [2.151, 5.514, 11.709], [5.422, 9.258, 8.179], [1.712, 4.614, 7.318], [3.032, 2.526, 6.586], [6.487, 8.022, 6.129], [5.645, 2.652, 6.068], [3.978, 6.477, 9.603], [9.346, 2.083, 6.042], [3.34, 6.514, 8.159], [2.411, 8.58, 6.133], [6.914, 4.845, 7.327], [3.106, 1.302, 13.597], [8.411, 7.38, 7.865], [6.112, 10.414, 13.178], [8.852, 0.535, 13.027], [2.002, 0.862, 9.682], [0.404, 7.352, 8.262], [8.251, 6.157, 5.543], [1.647, 2.975, 7.34], [6.047, 0.08, 5.976], [3.342, 8.231, 11.826], [5.942, 1.275, 8.313], [7.129, 3.758, 11.542], [10.173, 9.781, 5.718], [5.143, 0.059, 9.137], [8.738, 3.546, 5.558], [3.575, 0.461, 9.379], [0.667, 8.96, 8.282], [3.635, 1.609, 17.898], [9.819, 8.712, 13.747], [1.783, 1.29, 11.251], [9.363, 7.592, 16.749], [2.13, 4.387, 22.336], [9.128, 4.381, 22.342], [0.379, 0.246, 22.044], [0.384, 6.971, 23.438], [7.558, 8.644, 19.626], [3.964, 9.601, 18.253], [7.382, 5.496, 22.057], [5.44, 0.53, 17.703], [7.382, 0.247, 22.051], [5.633, 5.827, 23.869], [0.363, 2.967, 21.853], [3.88, 1.718, 23.437], [8.862, 7.047, 19.735], [2.129, 0.578, 23.854], [5.064, 6.792, 19.258], [5.627, 3.015, 23.822], [2.057, 9.376, 20.182], [2.139, 8.271, 23.8], [3.898, 8.22, 21.849], [0.375, 1.719, 23.436], [9.325, 9.435, 20.217], [3.889, 6.973, 23.437], [3.957, 4.286, 18.363], [9.134, 8.268, 23.814], [7.17, 7.519, 17.868], [2.135, 5.831, 23.86], [2.122, 3.017, 23.803], [5.634, 9.632, 22.333], [0.409, 8.024, 19.734], [9.13, 0.573, 23.862], [3.883, 0.247, 22.042], [5.639, 8.269, 23.812], [7.369, 3.016, 19.681], [2.112, 0.09, 18.183], [5.633, 4.382, 22.345], [1.587, 6.378, 14.865], [3.773, 2.661, 19.698], [2.167, 4.06, 20.256], [7.616, 8.765, 16.268], [5.625, 0.572, 23.86], [5.578, 4.152, 20.294], [0.871, 3.662, 18.184], [7.378, 1.719, 23.444], [5.683, 1.72, 19.508], [9.13, 9.632, 22.335], [2.083, 0.46, 16.238], [9.137, 5.825, 23.866], [3.888, 2.968, 21.856], [0.289, 6.248, 18.556], [3.886, 5.495, 22.052], [0.824, 7.016, 16.572], [1.137, 8.665, 17.868], [9.142, 4.044, 20.173], [0.19, 0.853, 18.243], [9.121, 3.016, 23.82], [7.376, 2.966, 21.859], [2.132, 9.636, 22.329], [8.83, 1.737, 19.298], [0.38, 5.493, 22.051], [3.862, 8.288, 19.765], [5.934, 9.745, 16.291], [0.249, 2.53, 19.753], [9.964, 5.207, 16.423], [7.052, 4.744, 18.364], [5.689, 9.293, 20.21], [8.689, 6.105, 17.998], [2.06, 1.525, 19.844], [0.378, 8.218, 21.852], [7.386, 6.972, 23.444], [3.109, 1.921, 15.444], [7.388, 8.217, 21.854], [7.372, 2.133, 14.581], [0.264, 3.66, 16.5], [9.569, 2.418, 16.407], [7.149, 2.089, 17.307], [2.281, 6.849, 19.912], [0.756, 0.377, 13.701], [2.483, 6.047, 17.255], [4.85, 8.318, 12.416], [4.383, 6.148, 14.35], [9.059, 0.982, 17.465], [7.752, 10.088, 18.081], [7.395, 7.671, 14.607], [5.38, 5.186, 18.858], [1.685, 3.494, 15.5], [2.796, 5.182, 14.5], [9.129, 10.326, 15.667], [5.138, 1.781, 15.932], [7.268, 1.19, 13.143], [6.437, 4.242, 15.638], [7.458, 8.504, 11.894], [9.202, 6.381, 12.668], [2.005, 5.367, 18.823], [5.439, 4.76, 14.254], [8.404, 7.81, 13.207]]}, "structure_after_r2SCAN": {"cell_angstrom": [10.5, 10.5, 29.0], "elements": "O O O O O O Si Si Si O O O Si O Si Si Si Si O O O O O Si O O O Si O O Si O O O Si O O O Si O O Si O O O O O Si Si O Si O O O O O Si O O Si O Si O Si Si Si O O Si O O O O Hf Hf O Hf Hf O O Hf O O O Hf O O O O O O O Hf O Hf O O O O O Hf Hf O O O Hf Hf Hf O Hf O Hf O O O Hf O Hf O O O O O Hf O O O O O Hf O O Hf O Hf O O O Hf O O Hf Hf O O Ge O O O O O O O Ti O O Ge O Ge O O Ge O O O Ti Ge Ge", "tags": "110011000000110100011000011101011011011011000001000010111000010101010111122221121222212121222121212221222112111121121212212111122212111111112212111111111111111111111111", "positions_angstrom": [[0.872, 5.238, 11.24], [3.402, 5.342, 10.468], [2.245, 6.961, 5.918], [9.739, 0.756, 5.131], [0.983, 10.054, 9.522], [5.885, 10.156, 10.562], [4.377, 3.445, 6.699], [8.325, 4.834, 6.48], [2.793, 5.748, 6.846], [3.972, 4.904, 6.067], [1.731, 2.239, 8.77], [9.006, 8.667, 5.459], [2.316, 0.532, 12.584], [2.723, 9.558, 12.086], [6.05, 4.673, 8.708], [6.253, 9.351, 11.932], [5.438, 9.182, 6.536], [8.047, 7.608, 6.256], [8.058, 1.578, 6.902], [4.604, 3.63, 14.441], [3.84, 7.952, 10.22], [2.16, 9.079, 7.669], [0.265, 2.458, 6.708], [9.608, 6.411, 8.491], [4.755, 3.789, 8.26], [6.859, 4.008, 9.932], [2.641, 7.004, 12.285], [10.159, 10.28, 13.912], [3.973, 8.956, 5.86], [6.684, 4.654, 12.595], [6.451, 1.424, 6.78], [7.135, 2.181, 11.693], [2.739, 4.448, 12.857], [10.213, 9.863, 7.339], [9.79, 5.415, 11.364], [8.999, 4.011, 11.456], [1.187, 9.284, 5.261], [5.617, 6.127, 9.28], [7.154, 2.614, 15.746], [9.506, 5.06, 7.592], [9.304, 6.183, 10.029], [2.389, 5.502, 11.713], [5.422, 9.258, 8.179], [1.712, 4.614, 7.318], [3.032, 2.526, 6.586], [6.487, 8.022, 6.129], [5.645, 2.652, 6.068], [4.074, 6.503, 9.554], [9.346, 2.083, 6.042], [3.34, 6.514, 8.159], [2.411, 8.58, 6.133], [6.914, 4.845, 7.327], [3.522, 1.234, 13.397], [8.411, 7.38, 7.865], [6.488, 10.437, 13.137], [9.23, 0.547, 12.826], [2.041, 0.859, 9.655], [0.404, 7.352, 8.262], [8.251, 6.157, 5.543], [1.647, 2.975, 7.34], [6.047, 0.08, 5.976], [3.555, 8.236, 11.796], [5.942, 1.275, 8.313], [7.398, 3.745, 11.423], [10.173, 9.781, 5.718], [5.177, 0.056, 9.14], [8.738, 3.546, 5.558], [3.612, 0.447, 9.373], [0.667, 8.96, 8.282], [4.372, 1.532, 17.849], [10.117, 8.719, 13.463], [1.904, 1.316, 11.223], [10.04, 7.564, 16.612], [2.902, 4.326, 22.198], [9.899, 4.32, 22.204], [1.15, 0.185, 21.907], [1.155, 6.91, 23.3], [8.318, 8.628, 19.504], [4.676, 9.539, 18.127], [8.153, 5.435, 21.92], [6.151, 0.484, 17.606], [8.153, 0.186, 21.913], [6.404, 5.766, 23.731], [1.134, 2.906, 21.716], [4.651, 1.657, 23.299], [9.626, 7.032, 19.626], [2.9, 0.517, 23.716], [5.741, 6.726, 19.033], [6.399, 2.954, 23.684], [2.814, 9.325, 20.052], [2.91, 8.21, 23.663], [4.669, 8.159, 21.711], [1.146, 1.658, 23.298], [10.099, 9.416, 20.08], [4.66, 6.912, 23.299], [4.702, 4.203, 18.2], [9.906, 8.207, 23.676], [7.884, 7.482, 17.804], [2.906, 5.77, 23.722], [2.894, 2.956, 23.666], [6.405, 9.571, 22.195], [1.149, 7.976, 19.612], [9.902, 0.511, 23.724], [4.655, 0.186, 21.905], [6.41, 8.208, 23.674], [8.097, 2.99, 19.547], [2.835, 0.05, 18.076], [6.405, 4.321, 22.207], [2.124, 6.288, 14.77], [4.507, 2.616, 19.572], [2.928, 4.015, 20.11], [8.246, 8.706, 16.166], [6.397, 0.511, 23.722], [6.329, 4.145, 20.15], [1.576, 3.595, 18.05], [8.149, 1.658, 23.306], [6.442, 1.694, 19.41], [9.901, 9.571, 22.197], [2.796, 0.441, 16.133], [9.908, 5.764, 23.728], [4.659, 2.907, 21.718], [1.008, 6.205, 18.435], [4.657, 5.434, 21.914], [1.494, 6.992, 16.466], [1.86, 8.628, 17.749], [9.896, 3.995, 20.039], [0.89, 0.793, 18.09], [9.893, 2.955, 23.682], [8.147, 2.904, 21.721], [2.903, 9.575, 22.191], [9.544, 1.716, 19.12], [1.152, 5.432, 21.914], [4.611, 8.229, 19.624], [6.59, 9.711, 16.201], [0.972, 2.463, 19.613], [10.606, 5.144, 16.347], [7.798, 4.704, 18.22], [6.438, 9.234, 20.07], [9.405, 6.079, 17.898], [2.767, 1.483, 19.727], [1.149, 8.157, 21.714], [8.158, 6.911, 23.306], [3.779, 1.835, 15.215], [8.159, 8.156, 21.716], [7.917, 2.206, 14.4], [0.929, 3.616, 16.387], [10.295, 2.334, 16.213], [7.831, 2.074, 17.14], [3.014, 6.801, 19.757], [1.122, 0.398, 13.694], [3.164, 5.944, 17.09], [5.04, 8.4, 12.427], [4.822, 6.058, 14.38], [9.747, 0.942, 17.326], [8.462, 10.062, 17.961], [7.811, 7.638, 14.549], [6.11, 5.124, 18.671], [2.394, 3.497, 15.414], [3.284, 5.021, 14.425], [9.592, 10.292, 15.491], [5.773, 1.726, 15.816], [7.655, 1.207, 13.011], [6.954, 4.242, 15.577], [7.638, 8.479, 11.8], [9.351, 6.276, 12.641], [2.721, 5.318, 18.68], [5.963, 4.753, 14.181], [8.667, 7.8, 13.057]]}, "run_times": ["melt and quench of 2 cells with the learned potential PET-MAD, 64 runs (168 atoms): 2,478 to 6,967 s each on 4 vCPUs (AMD EPYC, Intel Xeon).", "r²SCAN relaxation, 127 runs (168 atoms): 91 to 1,007 s each on 16 vCPUs (AMD EPYC, Intel Xeon).", "HSE06 single point, 4 runs (168 atoms): 656 to 1,028 s each on 16 vCPUs (AMD EPYC, Intel Xeon)."]}